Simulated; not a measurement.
{"formula": "TaNb5Sb2", "space_group": "P-4m2", "property": "relaxed structure and formation energy", "method": {"name": "r²SCAN", "program": "dft", "known_error": "On compounds other than oxides and halides in our tests, it missed measured formation enthalpies by 0.06 eV per atom and volumes by 1.6% on average. Its competing phases and elements may have used one too. Put on one zero, their energies agreed within 0.13 meV per atom in nine of ten, but about one magnetic run in fifty ended in another state."}, "notes": ["A learned potential took the relaxation's first steps, and DFT finished it. No distortion of lower symmetry was looked for, except any that an order of spins or orbitals brings, so the crystal may be unstable against one.", "The values with spin–orbit coupling rest on a further run, with no atom moved. All the others leave it out.", "The hull is built from a list of measured and predicted phases of these elements, in the same method. Most of those were relaxed by a learned potential and then loosely by DFT, which in a few left the potential's cell as it was.", "In our tests the cohesive energies of 22 transition metals missed by 0.4 eV per atom on average, and a compound carries its elements' errors in proportion.", "The states at the Fermi level are averaged over about 0.1 eV.", "A label such as Nb1 counts that element's sites, in the structure's order.", "The formation energy is relative to bcc Ta, bcc Nb and rhombohedral Sb.", "Our list of phases has no other structure of this formula, so none was compared."], "structure": {"cell": {"a": 5.274, "c": 5.288}, "sites": [["Ta", "1a", 0, 0, 0], ["Nb", "1d", 0, 0, 0.5], ["Nb", "4k", 0.2496, 0.5, 0.2487], ["Sb", "2g", 0, 0.5, 0.7493]], "relaxed_in": "r²SCAN", "before_relaxation": {"source": "a calculated one from the Open Quantum Materials Database", "space_group": "P-4m2", "cell": {"a": 5.303, "c": 5.311}, "sites": [["Ta", "1a", 0, 0, 0], ["Nb", "1d", 0, 0, 0.5], ["Nb", "4k", 0.2495, 0.5, 0.2492], ["Sb", "2g", 0, 0.5, 0.7499]]}}, "values": {"formation_energy_eV_per_atom": -0.33, "energy_above_hull_meV_per_atom": 1, "cohesive_energy_eV_per_atom": 5.98, "band_gap_eV": 0.0, "states_at_fermi_level_per_eV_per_atom": 0.32, "unenhanced_sommerfeld_coefficient_mJ_per_K2_per_mol_of_atoms": 0.76, "density_g_per_cm3": 10.04, "volume_Å3_per_atom": 18.39, "magnetic_order": "none", "formation_energy_with_spin_orbit_eV_per_atom": -0.329, "band_gap_with_spin_orbit_eV": 0.0, "states_at_fermi_level_with_spin_orbit_per_eV_per_atom": 0.31, "dimensions_of_bonding": 3, "is_polar": false, "nearest_neighbours_Å": {"Nb–Nb": 2.63, "Ta–Nb": 2.64, "Nb–Sb": 2.95}, "neighbours": {"Ta": "10 Nb (2 at 2.64 and 8 at 3.23 Å) and 4 Sb at 2.95 Å", "Nb1": "2 Ta at 2.64 Å (180° apart), 4 Sb at 2.95 Å and 8 Nb at 3.23 Å", "Nb2": "8 Nb (2 at 2.63 to 2.64 and 6 at 3.23 to 3.25 Å), 4 Sb (3 at 2.95 and 1 at 2.96 Å) and 2 Ta at 3.23 Å", "Sb": "10 Nb (8 at 2.95 and 2 at 2.96 Å) and 2 Ta at 2.95 Å [icosahedron]"}, "lowest_mixture_of_other_formulas": [{"formula": "Nb3Sb", "space_group": "Pm-3n", "share_of_atoms": 0.833, "formation_energy_eV_per_atom": -0.364, "structure_is_from": "the Materials Project"}, {"formula": "Ta3Sb", "space_group": "Pm-3n", "share_of_atoms": 0.167, "formation_energy_eV_per_atom": -0.164, "structure_is_from": "the Materials Project"}], "energy_above_that_mixture_meV_per_atom": 1}, "notes_on_the_results": {"notes": ["The relaxed crystal is itself among the listed phases, one from OQMD.", "No lower state came from starting with parallel spins."]}, "run_times": {"relaxation_and_ground_state": ["The learned potential PET-MAD, first guess at the structure, which DFT may not use (8 atoms): 17 s on 4 vCPUs (AMD EPYC).", "r²SCAN single point, 5 runs (8 atoms): from 9 s (250 k-points, light settings) to 16 s (588 k-points) on 4 vCPUs (AMD EPYC), summing to 64 s.", "r²SCAN relaxation (8 atoms, 250 k-points, 5 steps): 18 s on 4 vCPUs (AMD EPYC).", "r²SCAN single point with band energies (8 atoms, 288 k-points, bands at 157 k-points): 28 s on 4 vCPUs (AMD EPYC).", "r²SCAN single point with density of states (8 atoms, 128 k-points, 1,024-point k-mesh for the density of states): 22 s on 4 vCPUs (AMD EPYC).", "r²SCAN+SOC single point with density of states (8 atoms, 128 k-points, 1,024-point k-mesh for the density of states): 28 s on 16 vCPUs (AMD EPYC).", "Together these used 17 vCPU-minutes."]}}